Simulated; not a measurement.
{"formula": "SrAl2O4", "space_group": "Pnma", "property": "effective masses", "method": {"name": "r²SCAN without spin–orbit coupling or phonons, as the bare bands' conductivity masses, averaged over each edge's carriers at 300 K", "program": "The DFT code and BoltzTraP2 26.3.1", "known_error": "In our tests against HSE06 with spin–orbit coupling, r²SCAN's mean masses were 8% off for the electrons of 12 semiconductors and 13% off for the holes of nine, which were mostly too light."}, "notes": ["A carrier's mass is the harmonic mean over directions.", "The distance to the next band is the least at one k-point, among the states within 0.1 eV of the edge.", "The remaining notes are on the crystal's structure and ground state.", "The gap in r²SCAN is typically 20 to 30% too narrow, by our tests."], "caution": "The crystal's structure or ground state is in some doubt; see the notes after the results.", "structure": {"cell": {"a": 9.231, "b": 2.906, "c": 10.6}, "sites": [["Sr", "4c", 0.243, 0.25, 0.1575], ["Al", "4c", 0.0635, 0.25, 0.3936], ["Al", "4c", 0.0783, 0.25, 0.8989], ["O", "4c", 0.0692, 0.25, 0.5726], ["O", "4c", 0.2989, 0.25, 0.8569], ["O", "4c", 0.3902, 0.25, 0.5147], ["O", "4c", 0.4743, 0.25, 0.2863]], "relaxed_in": "r²SCAN", "starting_structure": "a guess, made by putting other elements into a known structure and scaling its cell"}, "values": {"electron_mass_mₑ": 0.68, "electron_masses_by_direction_mₑ": {"along b": 0.31, "along c": 1.5, "along a": 2.0}, "electron_density_of_states_mass_mₑ": 0.96, "effective_density_of_conduction_states_at_300_K_per_cm3": 2.3e+19, "conduction_bottom_at": "Γ", "distance_to_the_next_conduction_band_eV": 0.21, "hole_mass_mₑ": 1.8, "hole_masses_by_direction_mₑ": {"along a": 0.94, "along c": 3.3, "along b": 3.7}, "hole_density_of_states_mass_mₑ": 2.1, "effective_density_of_valence_states_at_300_K_per_cm3": 7.4e+19, "valence_top_at": "Γ", "distance_to_the_next_valence_band_eV": 0.06}, "ground_state": {"method": "r²SCAN", "program": "dft", "energy_above_hull_meV_per_atom": 162, "magnetic_order": "none"}, "notes_on_the_results": {"notes": ["The remaining notes are on the crystal's structure and ground state.", "The crystal lies 162 meV per atom above another structure of this formula, a measured one (COD 2002284) in space group P2_1."]}, "run_times": {"this_property": ["r²SCAN single point with band energies, 6 runs (28 atoms, 40 k-points): from 7 s (bands at 44 k-points) to 32 s (bands at 320 k-points) on 16 vCPUs (Intel Xeon), summing to 2.0 min.", "BoltzTraP2, band interpolation and Boltzmann transport (28 atoms, 10 bands, 631 irreducible k-points): 14 s on 4 vCPUs (AMD EPYC).", "Together these used 34 vCPU-minutes."]}}